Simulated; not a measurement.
{"formula": "C20H16Cl2N2O4Zn2", "space_group": "P-1", "property": "spin–orbit splittings at the band edges", "method": {"name": "r²SCAN with spin–orbit coupling", "program": "dft", "known_error": "In our tests on 11 semiconductors with no atom heavier than tellurium, r²SCAN's split-off energies were typically 5% under the measured ones (in Carrier and Wei, arXiv:cond-mat/0403409), while its gaps are usually too narrow, and its spin splittings have had only one test against measurement (Sakano et al., arXiv:1205.3005)."}, "notes": ["The bands, and so the gap, were made self-consistent with spin–orbit coupling, with no atom moved.", "The crystal has an inversion, which with time reversal keeps every level twofold, so no band's spins are split.", "Coordinates of k are in the reciprocal axes of the conventional cell.", "The remaining notes are on the crystal's structure and ground state.", "The gap in r²SCAN+rVV10 is typically 20 to 30% too narrow, by our tests."], "structure": {"cell": {"a": 7.084, "b": 7.291, "c": 9.985, "alpha": 75.5, "beta": 74.59, "gamma": 85.31}, "sites": [["N", "2i", 0.2428, 0.1071, 0.2744], ["H", "2i", 0.028, 0.7691, 0.7379], ["H", "2i", 0.1111, 0.4562, 0.6174], ["H", "2i", 0.1285, 0.3262, 0.8984], ["H", "2i", 0.192, 0.3899, 0.4555], ["H", "2i", 0.2098, 0.0668, 0.6232], ["H", "2i", 0.3415, 0.6516, 0.4077], ["H", "2i", 0.3547, 0.0554, 0.9495], ["H", "2i", 0.498, 0.9609, 0.298], ["Zn", "2i", 0.3977, 0.3423, 0.1748], ["C", "2i", 0.052, 0.0682, 0.6409], ["C", "2i", 0.0478, 0.0992, 0.2962], ["C", "2i", 0.0497, 0.7638, 0.4006], ["C", "2i", 0.0589, 0.418, 0.5339], ["C", "2i", 0.0731, 0.1835, 0.9424], ["C", "2i", 0.1274, 0.8482, 0.027], ["C", "2i", 0.1997, 0.0316, 0.9695], ["C", "2i", 0.2518, 0.7745, 0.3778], ["C", "2i", 0.2647, 0.6878, 0.0577], ["C", "2i", 0.3415, 0.9473, 0.3157], ["O", "2i", 0.1939, 0.5312, 0.136], ["O", "2i", 0.4475, 0.7132, 0.0078], ["Cl", "2i", 0.3979, 0.6215, 0.7013]], "relaxed_in": "r²SCAN+rVV10", "starting_structure": "a measured one from the Crystallography Open Database"}, "values": {"r²SCAN_gap_without_the_coupling_eV": 3.66, "r²SCAN_gap_with_the_coupling_eV": 3.66, "valence_top_at": "near k = (−0.17, 0.17, 0.42)", "conduction_bottom_at": "zone-boundary point k = (0, 0.5, 0)", "valence_spin_splitting_meV": 0, "valence_spin_splitting_coefficient_α_eV_Å": 0, "conduction_spin_splitting_meV": 0, "conduction_spin_splitting_coefficient_α_eV_Å": 0}, "ground_state": {"method": "r²SCAN+rVV10", "program": "dft", "energy_above_hull_meV_per_atom": 171, "magnetic_order": "none"}, "notes_on_the_results": {"notes": ["Without the coupling, neither edge is a threefold level that lies clear of the other bands, so no split-off energy is given."]}, "run_times": {"this_property": ["r²SCAN single point, 2 runs (46 atoms): 9 s (24 k-points) and 17 s (100 k-points) on 16 vCPUs (AMD EPYC).", "r²SCAN single point with band energies, 3 runs (46 atoms, 24 k-points): from 10 s (bands at 15 k-points) to 36 s (bands at 108 k-points) on 16 vCPUs (AMD EPYC), summing to 63 s.", "r²SCAN+SOC single point with band energies (46 atoms, 24 k-points, with a search for the band edges over many further k-points): 33 s on 16 vCPUs (AMD EPYC).", "Together these used 33 vCPU-minutes."]}}